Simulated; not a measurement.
{"formula": "Sr2IrZn3Ga4", "space_group": "P-4m2", "property": "plasma frequency and Fermi velocity", "method": {"name": "r²SCAN", "program": "The DFT code and BoltzTraP2 26.3.1", "known_error": "In our tests on 28 metals, its plasma frequencies missed the measured ones by 13% in the median and were mostly too high, most of all in the magnets Fe and FeSn, at 1.7 and 2.6 times the measured."}, "notes": ["BoltzTraP2 interpolated the bands from 680 irreducible k-points. The sums over the Fermi surface are at 300 K, without spin–orbit coupling. The plasma frequency is Drude's, unscreened. All electrons are taken to have one mean free path λ, which isn't calculated. Correlations that make electrons heavier are left out."], "values": {"plasma_frequency_eV": 4.84, "rms_fermi_velocity_1e5_m_per_s": 6.21, "resistivity_times_mean_free_path_1e-16_ohm_m2": 14.7, "lowest_plasma_frequency_eV": 2.95, "highest_plasma_frequency_eV": 5.55, "resistivity_times_mean_free_path_along_best_axis_1e-16_ohm_m2": 11.1, "resistivity_times_mean_free_path_along_worst_axis_1e-16_ohm_m2": 40.9}, "structure": {"cell": {"a": 4.291, "c": 10.743}, "sites": [["Sr", "2g", 0, 0.5, 0.2477], ["Ir", "1a", 0, 0, 0], ["Zn", "1b", 0.5, 0.5, 0], ["Zn", "2g", 0, 0.5, 0.635], ["Ga", "1c", 0.5, 0.5, 0.5], ["Ga", "1d", 0, 0, 0.5], ["Ga", "2g", 0, 0.5, 0.8767]], "relaxed_in": "r²SCAN", "starting_structure": "a calculated one from the Alexandria database"}, "ground_state": {"method": "r²SCAN", "program": "dft", "energy_above_hull_meV_per_atom": 60, "magnetic_order": "none"}, "notes_on_the_results": {"notes": ["The plasma frequency is 5.55 eV in the ab plane and 2.95 along c, with a root mean square of 4.84. On their own k-mesh, these sums have 0.46 states per eV and atom at the Fermi level.", "The resistivity times λ is 11.1 × 10⁻¹⁶ Ω m² in the ab plane and 40.9 along c, with a harmonic mean of 14.7."]}, "run_times": {"this_property": ["r²SCAN single point with band energies (10 atoms, 256 k-points, bands at 50 k-points): 25 s on 4 vCPUs (AMD EPYC).", "r²SCAN single point with band energies, 6 runs (10 atoms, 256 k-points): from 14 s (bands at 252 k-points) to 38 s (bands at 320 k-points) on 16 vCPUs (AMD EPYC), summing to 2.7 min.", "BoltzTraP2, band interpolation and Boltzmann transport, 4 runs (10 atoms, 6 bands): from 7 s (252 irreducible k-points) to 14 s (680 irreducible k-points) on 4 vCPUs (AMD EPYC), summing to 40 s.", "Together these used 48 vCPU-minutes."]}}